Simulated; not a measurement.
{"formula": "C16H6S6", "space_group": "C2/c", "property": "band gap", "method": {"name": "HSE06, without phonons or spin–orbit coupling, but for the values that name the coupling", "program": "dft", "known_error": ""}, "notes": ["Coordinates of k are in the reciprocal axes of the conventional cell."], "structure": {"cell": {"a": 33.444, "b": 3.841, "c": 11.04, "beta": 101.06}, "sites": [["C", "8f", 0.0354, 0.159, 0.4045], ["C", "8f", 0.0514, 0.3023, 0.5168], ["C", "8f", 0.0943, 0.3154, 0.5358], ["C", "8f", 0.1105, 0.1822, 0.4376], ["C", "8f", 0.1534, 0.2012, 0.4604], ["C", "8f", 0.1693, 0.3476, 0.5756], ["C", "8f", 0.212, 0.377, 0.6012], ["C", "8f", 0.229, 0.2531, 0.5052], ["H", "8f", 0.0036, 0.1131, 0.3661], ["H", "8f", 0.0332, 0.3953, 0.5812], ["H", "8f", 0.2296, 0.4899, 0.6846], ["S", "8f", 0.072, 0.04, 0.3216], ["S", "8f", 0.1316, 0.4602, 0.6565], ["S", "8f", 0.192, 0.0944, 0.3839]], "relaxed_in": "r²SCAN+rVV10", "starting_structure": "a measured one from the Crystallography Open Database"}, "values": {"band_gap_eV": 2.06, "gap_type": "indirect", "valence_top_at": "zone-boundary point k = (1, 0, 0)", "conduction_bottom_at": "zone-boundary point k = (0.5, 0.5, −0.5)", "least_direct_gap_eV": 2.31, "least_direct_gap_at": "zone-boundary point k = (1, 0, 0)", "band_gap_with_spin_orbit_eV": 2.06}, "ground_state": {"method": "r²SCAN+rVV10", "program": "dft", "energy_above_hull_meV_per_atom": 229, "band_gap_eV": 1.56, "magnetic_order": "none"}, "notes_on_the_results": {"notes": ["Spin–orbit coupling doesn't change the gap in r²SCAN on this structure, and so is taken not to change HSE06's."]}, "run_times": {"this_property": ["HSE06 single point with band energies (56 atoms, 20 k-points, bands at 3 k-points): 73 s on 32 vCPUs (Intel Xeon).", "r²SCAN single point, 2 runs (56 atoms): 9 s (60 k-points) and 10 s (20 k-points) on 16 vCPUs.", "r²SCAN single point with band energies, 2 runs (56 atoms, 20 k-points): 23 s (bands at 18 k-points) and 54 s (bands at 40 k-points) on 16 vCPUs (Intel Xeon).", "r²SCAN+SOC single point with band energies (56 atoms, 20 k-points, with a search for the band edges over many further k-points): 27 s on 16 vCPUs (AMD EPYC).", "Together these used 72 vCPU-minutes.", "Of these, the runs added for a study of the band edges with spin–orbit coupling (methods run: r²SCAN, r²SCAN+SOC) used 33 vCPU-minutes.", "A calculation may also rest on runs that weren't added for it."]}}